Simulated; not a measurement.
{"formula": "Mg7InBi6", "space_group": "R3", "property": "Bader charges", "method": {"name": "r²SCAN+rVV10, with Bader's analysis of the density", "program": "our DFT code", "known_error": "In our tests on over 100 crystals, our DFT code's and VASP's mean charges of an element differed by 0.01 e in the median, and by about 0.3 e at most, in perchlorates, where our DFT code's match a calculation with all the electrons."}, "notes": ["Sites are numbered by element in the order of the structure's list, and are given only where an element's atoms differ by 0.05 e or more.", "A Bader charge is not an oxidation state: in a salt it's usually smaller, and in an alloy it also counts how the atoms share the space.", "Our own script averages the atoms' charges, and gives any maximum of the density on a bond between two like atoms of a non-metal or metalloid to those atoms.", "Electrons between the atoms, as in an electride, count as an atom's unless the density has a maximum there.", "The values leave out spin–orbit coupling."], "values": {"mean_charges_e": {"Mg": 1.5, "In": 0.55, "Bi": -1.84}, "charges_of_unlike_sites_e": {"Mg1": 1.55, "Mg2": 1.49, "Mg3": 1.49}, "mean_basin_volumes_Å3": {"Mg": 8.6, "In": 24.1, "Bi": 56.0}}, "structure": {"cell": {"a": 8.128, "c": 22.057}, "sites": [["Mg", "3a", 0, 0, 0], ["Mg", "9b", 0.005, 0.324, 0.7853], ["Mg", "9b", -0.0083, 0.6451, 0.8729], ["In", "3a", 0, 0, 0.3264], ["Bi", "9b", 0.0084, 0.3208, 0.921], ["Bi", "9b", 0.0135, 0.6748, 0.0707]], "relaxed_in": "r²SCAN+rVV10", "starting_structure": "a calculated one from the Alexandria database"}, "ground_state": {"method": "r²SCAN+rVV10", "program": "our DFT code", "energy_above_hull_meV_per_atom": 102, "magnetic_order": "none"}, "notes_on_the_results": {"notes": ["The remaining notes are on the crystal's structure and ground state.", "Spin–orbit coupling takes the ground state's density of states at the Fermi level from 0.34 to 0.19 per eV per atom."]}, "run_times": {"this_property": ["Our DFT code, r²SCAN+rVV10 single point with Bader charges (14 atoms, 6×6×6 k-mesh): 43 s on 16 vCPUs (Intel Xeon)."]}}